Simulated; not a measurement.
{"formula": "AgAl3As2Se2", "space_group": "P-4m2", "property": "point defect", "of": {"defect": "Se vacancy"}, "method": {"name": "r²SCAN supercell at one k-point, searched from several starting structures in PBEsol, corrected for its size, and set against HSE06's band edges", "program": "VASP 6.6.1, with our DFT code for the band edges and the permittivity, and pydefect 0.10.1 for the correction", "known_error": "Seven anion vacancies' levels were 0.6 eV from measured ones on average; formation energies were 0.5 eV off for Schottky and Frenkel pairs, nearly all in halides, and a like calculation of neutral oxygen vacancies was 0.8 eV off."}, "notes": ["Charges from +2 to −2 were calculated, in a supercell of 64 atoms whose images lie 11.3 Å apart. There, at one mean-value k-point, away from Γ, VASP relaxed 14 defect structures with PBEsol, and then, with r²SCAN, the best at each charge that the defect held. A relaxation stops, often at its first step in the second functional, once it is predicted to gain under 4 meV more in the first or 8 meV in the second, and that gain is counted. One that runs out of steps may have up to 50 meV left. The size correction (after Kumagai and Oba) uses a static permittivity of 8.9 to 9.4 by axis.", "The remaining notes are on the crystal's structure and ground state.", "r²SCAN puts Cu's and Ag's filled d levels too high, so such a compound's gap is typically 0.6 to 1.1 eV too narrow, and can close."], "caution": "Some of these results are doubtful; see the notes after them.", "values": {"host_band_gap_eV": 2.06, "stable_charges": [2, 0, -1, -2], "transition_levels": [{"charges": "+2/0", "above_valence_band_eV": 0.14, "below_conduction_band_eV": 1.92}, {"charges": "0/-1", "above_valence_band_eV": 1.17, "below_conduction_band_eV": 0.89}, {"charges": "-1/-2", "above_valence_band_eV": 1.84, "below_conduction_band_eV": 0.23}], "formation_energy_with_fermi_level_at_valence_band_top_eV": {"+2": 1.52, "0": 1.8, "-1": 2.98, "-2": 4.81}, "formation_energy_with_fermi_level_in_mid_gap_eV": 1.8, "growth_for_these_energies": {"favours_the_defect": "most", "chemical_potentials_from_elements_at_0_K_eV": {"Se": -0.9}, "in_equilibrium_with": ["the phases into which the crystal would decompose, in its place", "elemental Ag", "solid AgAlSe₂ from the Materials Project", "solid Al₂Se₃ from the Materials Project"]}, "opposite_growth": {"chemical_potentials_from_elements_at_0_K_eV": {"Se": -0.84}, "in_equilibrium_with": ["the phases into which the crystal would decompose, in its place", "elemental As", "solid AlAs from the Materials Project", "solid Al₂Se₃ from the Materials Project"], "adds_to_formation_energy_eV": 0.05}, "unpaired_electrons": {"+2": 0, "0": 0, "-1": 1, "-2": 0}, "capture_of_a_carrier": {"charge_before": -1, "captures": "hole", "zero_phonon_line_eV": 1.17, "relaxation_energy_eV": 0.21, "mean_phonon_energy_meV": 30, "huang_rhys_factor": 7.2, "classical_barrier_to_nonradiative_capture_eV": 1.08, "emission_peak_if_radiative_eV": 0.96, "emission_width_at_300_K_eV": 0.26}}, "structure": {"cell": {"a": 3.989, "c": 11.963}, "sites": [["Ag", "1a", 0, 0, 0], ["Al", "1d", 0, 0, 0.5], ["Al", "2f", 0.5, 0.5, 0.2622], ["As", "2g", 0, 0.5, 0.3806], ["Se", "2g", 0, 0.5, 0.8536]], "relaxed_in": "r²SCAN", "starting_structure": "a calculated one, made by putting other elements into a structure from the Materials Project or the Crystallography Open Database and relaxing it with the learned potential PET-OMat"}, "ground_state": {"method": "r²SCAN", "program": "our DFT code", "energy_above_hull_meV_per_atom": 18, "magnetic_order": "none"}, "notes_on_the_results": {"notes": ["Aligned by the mean electrostatic potential, HSE06's valence-band top lies 0.34 eV below r²SCAN's, and its conduction-band bottom 0.08 eV above r²SCAN's, whose gap is 1.64 eV with the supercell's settings. Unless it is said below, a deep level stays put while those edges move, so its depth changes by that edge's shift.", "The level (+2/0) takes more than one electron at once (negative U), and there the charge +1 lies 1.05 eV higher.", "At a charge of +2, its 2 nearest Al (at first 2.43 Å away) move about 0.65 Å outwards, and its 2 nearest Ag (at first 2.65 Å away) move about 0.75 Å outwards. At a charge of 0, one Ag atom nearby moves 1.9 Å towards the site, and then has 1 Se at 2.59 Å, 1 Ag at 2.62 Å and 2 Al at 2.75 Å, while one other Ag atom moves 1.9 Å towards the site. At a charge of −1, with one unpaired electron and 62% of the atoms' spin on two Al and two Ag, one Ag atom nearby moves 1.8 Å towards the site, and then has 1 Ag at 2.58 Å, 1 Se at 2.59 Å and 2 Al at 2.73 Å, while one other Ag atom moves 1.8 Å towards the site. At a charge of −2, one Ag atom nearby moves 1.7 Å towards the site, and then has 1 Ag at 2.56 Å, 1 Se at 2.59 Å and 2 Al at 2.68 Å, while one other Ag atom moves 1.7 Å towards the site.", "These energies put the crystal 18 meV per atom above its competing phases of other formulas, which is within the functional's error, so it is taken as level with them, which narrows the chemical potentials' range or fixes them.", "At a charge of −1 the defect can capture a hole from the valence-band top, which frees 1.17 eV. The atoms then move, by 3.6 amu^½ Å in mass-weighted distance, and give 0.21 eV to phonons, so the emission peaks at 0.96 eV. Of that relaxation, 0.05 eV is the correction for the cell's size, mostly for the ions' polarisation beyond it. The motion and its forces are only those within the cell. By the forces that set off that motion, the phonons' mean energy is 30 meV, and so the Huang–Rhys factor is 7.2. That makes the band 0.19 eV wide at half its height in the cold, and 0.26 eV at 300 K. The two states' parabolas cross 1.1 eV up, which is the classical barrier to capture without light. Any error in HSE06's gap passes into these energies. Stiff modes rule the phonons' mean energy, so the Huang–Rhys factor is a lower bound. In our tests in GaN, this method's emission peaks were 0.15 to 0.9 eV too low.", "That near the valence-band top, and at so high a charge, (+2/0) may not lie in the gap at all, given the error of the correction for the cell's size. That near the conduction-band bottom, and at so high a charge, (−1/−2) may not lie in the gap at all, given the error of the correction for the cell's size.", "With the Fermi level at the valence-band top, the formation energy is 2.71 eV at a charge of +1. By these runs that charge is never stable.", "The level (+2/0) lies inside r²SCAN's own valence band, and would leave the gap if it moved with that edge to HSE06's. Only the nearest neighbours are listed, so longer bonds may be left out."]}, "run_times": {"this_property": ["Our DFT code, r²SCAN single point (8 atoms, 50 k-points): 8 s on 4 vCPUs (AMD EPYC).", "Our DFT code, HSE06 single point with band energies (8 atoms, 50 k-points, bands at 2 k-points): 29 s on 16 vCPUs (AMD EPYC).", "Our DFT code, r²SCAN single point with band energies (8 atoms, 150 k-points, bands at 4 k-points): 11 s on 4 vCPUs (AMD EPYC).", "Our DFT code, r²SCAN DFPT Γ-point phonons, permittivity and Born charges with their ground state (8 atoms, 100 k-points, further k-points of its own for the field's response): 30 s on 16 vCPUs (AMD EPYC).", "pydefect, finite-size charge corrections, 16 runs: 2 to 3 s each on 4 vCPUs (AMD EPYC), summing to 43 s.", "Its runs, timed or not, include those on the perfect crystal, and any on an element, but not those behind its hull of competing phases."]}}